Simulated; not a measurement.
{"formula": "KNa2O(OH)", "space_group": "I4mm", "property": "point defect", "of": {"defect": "Na vacancy"}, "method": {"name": "HSE06 supercell at one k-point, with the atoms held where r²SCAN left them after a search in PBEsol, and corrected for its size", "program": "VASP 6.6.1, with our DFT code for the band gap and the permittivities, and pydefect 0.10.1 for the correction", "known_error": "This sort of defect wasn't checked systematically, but donors' levels deeper than 0.1 eV were 0.3 eV from measured ones on average, and anion vacancies' 0.5 eV; it binds localised holes less deeply than our study in r²SCAN, by up to 2 eV in the widest gaps."}, "notes": ["Charges from +1 to −1 were calculated, in a supercell of 54 atoms whose images lie 9.8 Å apart. There, at one mean-value k-point, away from Γ, VASP relaxed five defect structures with PBEsol, and then, with r²SCAN, the best at each charge that the defect held. A relaxation stops, often at its first step in the second functional, once it is predicted to gain under 4 meV more in the first or 8 meV in the second, and that gain is counted. One that runs out of steps may have up to 50 meV left. The size correction (after Kumagai and Oba) uses a static permittivity of 8.2 to 14.2 by axis.", "The remaining notes are on the crystal's structure and ground state.", "The gap in r²SCAN is typically 20 to 30% too narrow, by our tests."], "caution": "Some of these results are doubtful; see the notes after them.", "structure": {"cell": {"a": 3.901, "c": 10.448}, "sites": [["K", "2a", 0, 0, 0], ["Na", "4b", 0, 0.5, 0.2416], ["O", "2a", 0, 0, 0.364], ["O", "2a", 0, 0, 0.6302], ["H", "2a", 0, 0, 0.4601]], "relaxed_in": "r²SCAN", "starting_structure": "a calculated one, made by putting other elements into a structure from the Materials Project or the Crystallography Open Database and relaxing it with the learned potential PET-OMat"}, "values": {"host_band_gap_eV": 3.84, "stable_charges": [0, -1], "further_charges_may_be_stable": true, "transition_levels": [{"charges": "0/-1", "above_valence_band_eV": 0.78, "below_conduction_band_eV": 3.06}]}, "ground_state": {"method": "r²SCAN", "program": "our DFT code", "energy_above_hull_meV_per_atom": 41, "magnetic_order": "none"}, "notes_on_the_results": {"notes": ["VASP then ran HSE06 on two of the defect's structures and on the perfect cell, with the atoms held. Those are the states that were stable in r²SCAN or might become so, and the hybrid hasn't tested any other charge. The valence-band top is the perfect cell's highest level, moved by r²SCAN's step from its k-point to the true top, and the gap of 3.8 eV is HSE06's by our DFT code.", "As the Fermi level rises through the gap, the defect's charge goes from 0 to −1. (0/−1) lies 0.78 eV above the valence-band top and 3.06 eV below the conduction-band bottom. No positive state was found to be stable in the gap (but no starting structure put a second hole into the first one's distortion).", "Counting from the valence-band top, the study from r²SCAN's energies, in the same gap, has (0/−1) at 1.46 eV. That study's energy at a charge of 0 isn't plain r²SCAN's, whose self-interaction tends to spread a carrier. The trapped hole's energy is taken from its orbital, as calculated in the same structure without that carrier.", "At a charge of −1, its 4 nearest O (at first 2.27 to 2.33 Å away) move about 0.2 Å outwards, and its 4 nearest Na (at first 2.76 Å away) move about 0.2 Å inwards. At a charge of 0, with one unpaired electron and 73% of the atoms' spin on one O, its 4 nearest O (at first 2.27 to 2.33 Å away) move about 0.2 Å outwards, and its 4 nearest Na (at first 2.76 Å away) move about 0.15 Å inwards.", "With self-interaction taken out, the study in r²SCAN traps a hole 1.46 eV from the valence-band top, at a charge of 0. Methods can differ by half an eV or more on such a carrier, even on one structure.", "HSE06 often makes so wide a gap too narrow, by a few tenths of an eV or, in the widest, by over 2 eV, so levels may lie further from one edge or both than is given, and one just inside the true gap may be missed."]}, "run_times": {"this_property": ["Our DFT code, r²SCAN single point (6 atoms, 128 k-points): 5 s on 4 vCPUs (Intel Xeon).", "Our DFT code, HSE06 single point with band energies, 2 runs (6 atoms, 147 k-points): 2.6 min (bands at 2 k-points) and 2.7 min (bands at 1 k-point) on 16 vCPUs (Intel Xeon).", "Our DFT code, r²SCAN single point with band energies (6 atoms, 243 k-points, bands at 4 k-points): 5 s on 4 vCPUs (Intel Xeon).", "Our DFT code, r²SCAN DFPT Γ-point phonons, permittivity and Born charges with their ground state (6 atoms, 128 k-points, further k-points of its own for the field's response): 17 s on 4 vCPUs (Intel Xeon).", "pydefect, finite-size charge corrections, 9 runs: 1 to 4 s each on 4 vCPUs, summing to 18 s.", "Its runs, timed or not, include those on the perfect crystal, and the semilocal search for the defect's structures."]}}